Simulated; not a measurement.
{"formula": "C10H8I2N2Pd", "space_group": "C2/c", "property": "orbital make-up of the electronic states", "method": {"name": "r²SCAN+rVV10, with Löwdin's projections of the states", "program": "our DFT code", "known_error": "In our tests on 61 crystals, our DFT code and VASP agreed within 0.05 eV on a centre and 1 point on a share nine times in ten, but another choice of orbitals often changes a share by 10 to 60% of itself, and typically moves a centre by 0.1 eV, or by 0.3 for an early metal's d and 0.7 for a metal's p."}, "notes": ["Our DFT code projects the states on free atoms' orbitals, made orthogonal by Löwdin's method, and our own script averages over energy, so counts and shares are approximate.", "A shell's centre is the mean energy of the middle 80% of its filled states, over all its element's atoms, and its marks are the means around their 10% and 90% points. Its count includes its share of the bonds, so a formally empty shell has one too.", "What a shell has below the lowest energy that is counted, as in the 2s bands of N, O and F, is left out, so its count can be short.", "Energies are from the valence-band top, and states are counted down to −12 eV. A shell may have gaps between its marks, so its centre is a mean and needn't be a level. Weight in a distant band can pull a mark far out, and the centre too.", "The shares of the highest filled and the lowest empty state are means over any states that are degenerate with them. Those within 0.3 eV can differ, since a flatter band nearby can outweigh that state.", "The rest of the states lies in shells that aren't named, such as most elements' outer s, or in no orbital, as between the atoms. Most metals' empty p shells aren't projected on, so their neighbours' counts and shares take in part of that weight.", "These states are calculated without spin–orbit coupling, which would split I 5p."], "caution": "The crystal's structure or ground state is in some doubt; see the notes after the results.", "values": {"filled_shells": {"N 2p": {"electrons_per_atom": 3.4, "centre_eV": -5.61, "lower_mark_eV": -9.7, "upper_mark_eV": -2.2}, "H 1s": {"electrons_per_atom": 0.7, "centre_eV": -6.46, "lower_mark_eV": -9.9, "upper_mark_eV": -4.1}, "Pd 4d": {"electrons_per_atom": 8.9, "centre_eV": -1.95, "lower_mark_eV": -4.7, "upper_mark_eV": -0.5}, "C 2p": {"electrons_per_atom": 2.6, "centre_eV": -5.59, "lower_mark_eV": -9.5, "upper_mark_eV": -2.2}, "I 5p": {"electrons_per_atom": 5.4, "centre_eV": -1.18, "lower_mark_eV": -2.8, "upper_mark_eV": -0.2}}, "shares_within_0.3_eV_of_the_valence_band_top_percent": {"I 5p": 80, "Pd 4d": 14, "C 2p": 4, "N 2p": 1, "the rest": 2}, "shares_within_0.3_eV_of_the_conduction_band_bottom_percent": {"C 2p": 33, "Pd 4d": 22, "I 5p": 18, "N 2p": 17, "H 1s": 1, "the rest": 8}, "shares_of_the_highest_filled_state_percent": {"I 5p": 76, "Pd 4d": 18, "C 2p": 5, "the rest": 1}, "shares_of_the_lowest_empty_state_percent": {"C 2p": 37, "Pd 4d": 22, "N 2p": 17, "I 5p": 14, "H 1s": 1, "the rest": 8}}, "structure": {"cell": {"a": 16.967, "b": 9.809, "c": 7.356, "beta": 109.38}, "sites": [["N", "8f", 0.0759, 0.0302, 0.3801], ["H", "8f", 0.0545, 0.3121, 0.8583], ["H", "8f", 0.1782, 0.1388, 0.5467], ["H", "8f", 0.1947, 0.2975, 0.1023], ["H", "8f", 0.2607, 0.0668, 0.1934], ["Pd", "4e", 0, 0.1924, 0.25], ["C", "8f", 0.0414, 0.0941, 0.8226], ["C", "8f", 0.0833, 0.2135, 0.9015], ["C", "8f", 0.153, 0.0371, 0.509], ["C", "8f", 0.1623, 0.2052, 0.0378], ["C", "8f", 0.1984, 0.0781, 0.0901], ["I", "8f", 0.1012, 0.3831, 0.4351]], "relaxed_in": "r²SCAN+rVV10", "starting_structure": "a measured one from the Crystallography Open Database"}, "ground_state": {"method": "r²SCAN+rVV10", "program": "our DFT code", "energy_above_hull_meV_per_atom": 225, "magnetic_order": "none"}, "notes_on_the_results": {"notes": ["The remaining notes are on the crystal's structure and ground state.", "In our tests on crystals of molecules, so narrow a gap in r²SCAN+rVV10 was typically 25 to 40% narrower than HSE06's."]}, "run_times": {"this_property": ["Our DFT code, r²SCAN+rVV10 single point with density of states (46 atoms, 36 k-points, 392-point k-mesh for the density of states): 5.2 min on 16 vCPUs (Intel Xeon)."]}}